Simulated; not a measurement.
{"formula": "C15H15N3O2", "space_group": "P-1", "property": "orbital make-up of the electronic states", "method": {"name": "r²SCAN+rVV10, with Löwdin's projections of the states", "program": "our DFT code", "known_error": "In our tests on 61 crystals, our DFT code and VASP agreed within 0.05 eV on a centre and 1 point on a share nine times in ten, but another choice of orbitals often changes a share by 10 to 60% of itself, and typically moves a centre by 0.1 eV, or by 0.3 for an early metal's d and 0.7 for a metal's p."}, "notes": ["Our DFT code projects the states on free atoms' orbitals, made orthogonal by Löwdin's method, and our own script averages over energy, so counts and shares are approximate.", "A shell's centre is the mean energy of the middle 80% of its filled states, over all its element's atoms, and its marks are the means around their 10% and 90% points. Its count includes its share of the bonds, so a formally empty shell has one too.", "Energies are from the valence-band top, and states are counted down to −12 eV. A shell may have gaps between its marks, so its centre is a mean and needn't be a level. Weight in a distant band can pull a mark far out, and the centre too.", "The shares of the highest filled and the lowest empty state are means over any states that are degenerate with them. Those within 0.3 eV can differ, since a flatter band nearby can outweigh that state.", "The rest of the states lies in shells that aren't named, such as most elements' outer s, or in no orbital, as between the atoms."], "caution": "Some of these results are doubtful; see the notes after them.", "structure": {"cell": {"a": 8.091, "b": 8.559, "c": 10.663, "alpha": 93.62, "beta": 108.82, "gamma": 113.53}, "sites": [["C", "2i", 0.0392, 0.4361, 0.1546], ["C", "2i", 0.0363, 0.2034, 0.0103], ["C", "2i", 0.0526, 0.8888, 0.649], ["C", "2i", 0.0538, 0.4686, 0.7948], ["C", "2i", 0.0646, 0.7137, 0.953], ["C", "2i", 0.1516, 0.0599, 0.7337], ["C", "2i", 0.1637, 0.7975, 0.6427], ["C", "2i", 0.2348, 0.266, 0.0786], ["C", "2i", 0.241, 0.5007, 0.2184], ["C", "2i", 0.2395, 0.3562, 0.5123], ["C", "2i", 0.2546, 0.0919, 0.4108], ["C", "2i", 0.3391, 0.4168, 0.1819], ["C", "2i", 0.3465, 0.1306, 0.8121], ["C", "2i", 0.3584, 0.8698, 0.7222], ["C", "2i", 0.4547, 0.0357, 0.811], ["H", "2i", 0.0444, 0.9093, 0.0735], ["H", "2i", 0.0738, 0.1376, 0.7344], ["H", "2i", 0.0955, 0.6708, 0.5749], ["H", "2i", 0.1887, 0.3567, 0.5957], ["H", "2i", 0.2045, 0.9665, 0.4402], ["H", "2i", 0.2147, 0.4526, 0.4559], ["H", "2i", 0.2455, 0.0674, 0.3062], ["H", "2i", 0.3096, 0.1978, 0.0504], ["H", "2i", 0.3177, 0.62, 0.2966], ["H", "2i", 0.2923, 0.6264, 0.9373], ["H", "2i", 0.3949, 0.3943, 0.5536], ["H", "2i", 0.4064, 0.1723, 0.4769], ["H", "2i", 0.4184, 0.2622, 0.8737], ["H", "2i", 0.4426, 0.7988, 0.72], ["H", "2i", 0.496, 0.4691, 0.2297], ["O", "2i", 0.0398, 0.654, 0.3039], ["O", "2i", 0.2439, 0.5229, 0.8595], ["N", "2i", 0.141, 0.1834, 0.4237], ["N", "2i", 0.2646, 0.769, 0.0215], ["N", "2i", 0.3525, 0.9102, 0.1126]], "relaxed_in": "r²SCAN+rVV10", "starting_structure": "a measured one from the Crystallography Open Database"}, "values": {"filled_shells": {"C 2p": {"electrons_per_atom": 2.7, "centre_eV": -5.56, "lower_mark_eV": -9.8, "upper_mark_eV": -1.9}, "H 1s": {"electrons_per_atom": 0.6, "centre_eV": -6.24, "lower_mark_eV": -10.1, "upper_mark_eV": -3.6}, "O 2p": {"electrons_per_atom": 4.7, "centre_eV": -4.56, "lower_mark_eV": -9.3, "upper_mark_eV": -1.8}, "N 2p": {"electrons_per_atom": 3.1, "centre_eV": -4.91, "lower_mark_eV": -8.7, "upper_mark_eV": -0.6}}, "shares_within_0.3_eV_of_the_valence_band_top_percent": {"C 2p": 52, "N 2p": 39, "H 1s": 6, "O 2p": 1, "the rest": 2}, "shares_within_0.3_eV_of_the_conduction_band_bottom_percent": {"N 2p": 47, "C 2p": 46, "O 2p": 3, "H 1s": 2, "the rest": 2}, "shares_of_the_highest_filled_state_percent": {"C 2p": 58, "N 2p": 36, "H 1s": 5, "O 2p": 1, "the rest": 1}, "shares_of_the_lowest_empty_state_percent": {"C 2p": 49, "N 2p": 43, "O 2p": 3, "H 1s": 2, "the rest": 2}}, "ground_state": {"method": "r²SCAN+rVV10", "program": "our DFT code", "energy_above_hull_meV_per_atom": 221, "magnetic_order": "none"}, "notes_on_the_results": {"notes": ["What a shell has below the lowest energy that is counted, as in the 2s bands of N, O and F, is left out, so its count can be short. That limit may run through a band here, so the marks and centres of H 1s may depend on it.", "The remaining notes are on the crystal's structure and ground state.", "Its volume ends 6% smaller than in the measured structure from which it began. The calculation leaves out thermal and zero-point expansion.", "In our tests on crystals of molecules, so narrow a gap in r²SCAN+rVV10 was typically 25 to 40% narrower than HSE06's, which may itself be too narrow."]}, "run_times": {"this_property": ["Our DFT code, r²SCAN+rVV10 single point with density of states (70 atoms, 48 k-points, 384-point k-mesh for the density of states): 2.2 min on 16 vCPUs (AMD EPYC)."]}}